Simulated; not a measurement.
{"formula": "LiFeP2O7", "space_group": "P2_1", "property": "phonon spectrum", "method": {"name": "harmonic phonons by finite displacements in r²SCAN+U", "program": "The DFT code for the forces and phonopy 4.13 for the dynamical matrices, with our own scripts for the force constants, their interpolation and the sums", "known_error": "In our tests of r²SCAN on magnetic insulators, mostly with a U, the highest optical frequency at Γ, without any longitudinal shift, was typically 1% from the measured one and at worst 35% (17 crystals), and the entropy, which lacks the spins' part, up to 22% too low (4). Those tests had phonopy's usual interpolation, and not this one, which hasn't been tested against measurement. It's least sure for the softest sound waves, which it can make too stiff or too soft, and so for the displacements, above all in layers, chains or molecules."}, "notes": ["The force constants are from frozen waves at 8 distinct wavevectors, on a superlattice that is at least 9 Å across.", "The LO–TO splitting is from Born charges and ε∞ found by perturbation theory with PBEsol+U, on the crystal as relaxed in PBEsol+U, with a U of 3.5 eV on Fe, so the longitudinal modes and the highest frequency are less sure than the rest.", "The optical frequencies at Γ are without the shift of the longitudinal modes.", "On a superlattice under 10 Å across the displacements may be off by 5% or more, since it has few of the long waves on which they rest.", "The sums over the modes are given whether or not the crystal survives to each temperature, and leave out anharmonicity, thermal expansion and the spins' part.", "An instability between the calculated wavevectors could be missed, as could a weak one to a uniform strain.", "The Debye temperature is that of a Debye spectrum with the same mean frequency, and can lie far from the usual one, which rests on the sound waves.", "Wavevectors q are in the reciprocal axes of the conventional cell.", "The remaining notes are on the crystal's structure and ground state.", "In our tests on oxides, the gap in r²SCAN with a U missed measured ones by 0.5 eV on average, and was about as often too wide as too narrow.", "r²SCAN+U can choose the wrong magnetic order, or give one to a crystal that really has none."], "values": {"has_imaginary_modes": false, "highest_frequency_cm-1": 1251, "optical_frequencies_at_gamma_cm-1": [98, 109, 127, 156, 161, 169, 174, 188, 191, 195, 201, 213, 214, 234, 239, 257, 261, 281, 299, 314, 318, 322, 333, 340, 366, 368, 372, 374, 386, 399, 421, 422, 437, 459, 471, 504, 510, 524, 535, 538, 542, 549, 561, 570, 594, 607, 629, 752, 773, 926, 934, 1019, 1026, 1059, 1067, 1069, 1075, 1084, 1097, 1097, 1110, 1117, 1211], "highest_longitudinal_frequency_at_gamma_cm-1": 1242, "frequencies_at_zone_boundary_cm-1": {"q = (0, 0, 1/2)": [65, 86, 93, 113, 114, 122, 139, 142, 154, 165, 183, 194, 205, 207, 221, 231, 234, 241, 253, 263, 284, 294, 309, 314, 323, 337, 347, 360, 363, 376, 380, 387, 409, 414, 422, 444, 463, 476, 504, 507, 523, 530, 543, 550, 560, 570, 588, 606, 621, 633, 753, 763, 953, 970, 1025, 1029, 1060, 1062, 1076, 1080, 1083, 1097, 1098, 1121, 1172, 1210], "q = (0, 1/2, 0)": [74, 74, 88, 88, 104, 104, 146, 146, 162, 162, 188, 188, 205, 205, 220, 220, 237, 237, 271, 271, 290, 290, 315, 315, 327, 327, 352, 352, 372, 372, 392, 392, 410, 410, 430, 430, 480, 480, 510, 510, 527, 527, 547, 547, 556, 556, 584, 584, 620, 620, 767, 767, 931, 931, 1023, 1023, 1068, 1068, 1076, 1076, 1096, 1096, 1109, 1109, 1208, 1208], "q = (1/2, 0, 0)": [77, 80, 102, 126, 140, 154, 156, 158, 163, 182, 198, 205, 212, 214, 222, 230, 235, 245, 260, 263, 277, 286, 300, 304, 304, 328, 335, 351, 361, 368, 385, 386, 399, 406, 425, 439, 456, 462, 504, 507, 535, 543, 543, 547, 578, 580, 589, 598, 611, 621, 753, 757, 925, 937, 1021, 1028, 1059, 1067, 1071, 1078, 1092, 1098, 1113, 1119, 1214, 1221], "q = (1/2, 1/2, 1/2)": [80, 80, 123, 123, 134, 134, 156, 156, 179, 179, 188, 188, 211, 211, 224, 224, 249, 249, 261, 261, 287, 287, 306, 306, 320, 320, 340, 340, 361, 361, 381, 381, 414, 414, 430, 430, 459, 459, 501, 501, 533, 533, 547, 547, 563, 563, 592, 592, 620, 620, 762, 762, 932, 932, 1023, 1023, 1057, 1057, 1078, 1078, 1087, 1087, 1115, 1115, 1224, 1224], "q = (0, 1/2, 1/2)": [81, 81, 96, 96, 107, 107, 156, 156, 173, 173, 180, 180, 198, 198, 229, 229, 236, 236, 272, 272, 294, 294, 310, 310, 321, 321, 353, 353, 363, 363, 378, 378, 411, 411, 429, 429, 471, 471, 502, 502, 532, 532, 550, 550, 564, 564, 598, 598, 622, 622, 758, 758, 951, 951, 1027, 1027, 1068, 1068, 1075, 1075, 1094, 1094, 1109, 1109, 1193, 1193], "q = (1/2, 0, 1/2)": [83, 99, 110, 115, 128, 137, 145, 151, 174, 177, 191, 191, 204, 210, 230, 235, 239, 241, 262, 270, 284, 295, 303, 308, 317, 320, 341, 346, 363, 368, 385, 386, 401, 419, 424, 450, 456, 465, 500, 501, 525, 535, 540, 546, 561, 564, 591, 598, 613, 623, 760, 763, 930, 932, 1020, 1028, 1059, 1063, 1075, 1077, 1083, 1093, 1113, 1123, 1189, 1251], "q = (1/2, 1/2, 0)": [97, 97, 115, 115, 124, 124, 153, 153, 174, 174, 198, 198, 218, 218, 231, 231, 254, 254, 261, 261, 274, 274, 302, 302, 324, 324, 342, 342, 360, 360, 381, 381, 407, 407, 423, 423, 458, 458, 511, 511, 539, 539, 545, 545, 576, 576, 595, 595, 616, 616, 756, 756, 931, 931, 1023, 1023, 1060, 1060, 1075, 1075, 1095, 1095, 1120, 1120, 1216, 1216]}, "dispersion_cm-1": {"(ζ, 0, 0)": {"ζ = 0": [0, 0, 0, 98, 109, 127, 156, 161, 170, 174, 190, 191, 195, 203, 214, 215, 234, 251, 257, 261, 283, 305, 314, 322, 328, 340, 353, 366, 371, 374, 380, 396, 399, 422, 429, 437, 459, 471, 505, 510, 525, 535, 542, 547, 549, 570, 574, 607, 611, 629, 752, 773, 934, 943, 1020, 1026, 1059, 1067, 1070, 1077, 1084, 1097, 1110, 1112, 1210, 1217], "ζ = 1/4*": [60, 75, 103, 111, 117, 134, 147, 153, 169, 179, 189, 193, 199, 213, 218, 224, 235, 245, 259, 274, 285, 292, 308, 314, 318, 335, 345, 357, 366, 371, 380, 392, 399, 412, 426, 439, 456, 464, 502, 508, 531, 536, 543, 549, 569, 574, 585, 603, 609, 625, 750, 766, 929, 940, 1022, 1025, 1061, 1067, 1070, 1076, 1089, 1104, 1112, 1112, 1208, 1219], "ζ = 1/2": [77, 80, 102, 126, 140, 154, 156, 158, 163, 182, 198, 205, 212, 214, 222, 230, 235, 245, 260, 263, 277, 286, 300, 304, 304, 328, 335, 351, 361, 368, 385, 386, 399, 406, 425, 439, 456, 462, 504, 507, 535, 543, 543, 547, 578, 580, 589, 598, 611, 621, 753, 757, 925, 937, 1021, 1028, 1059, 1067, 1071, 1078, 1092, 1098, 1113, 1119, 1214, 1221]}, "(0, ζ, 0)": {"ζ = 0": [0, 0, 0, 99, 109, 128, 156, 161, 169, 174, 188, 192, 196, 201, 213, 217, 239, 240, 259, 262, 281, 299, 318, 319, 333, 335, 341, 368, 372, 372, 386, 399, 402, 421, 423, 440, 471, 483, 504, 515, 524, 537, 538, 543, 549, 561, 577, 594, 611, 629, 759, 773, 926, 936, 1019, 1026, 1067, 1069, 1072, 1075, 1097, 1097, 1101, 1117, 1198, 1211], "ζ = 1/4*": [40, 48, 61, 97, 108, 118, 147, 157, 168, 172, 184, 188, 200, 203, 218, 221, 235, 239, 263, 273, 280, 296, 317, 319, 329, 331, 344, 362, 371, 372, 387, 399, 403, 419, 424, 436, 475, 482, 506, 514, 524, 532, 542, 546, 552, 560, 579, 591, 614, 627, 762, 771, 927, 935, 1020, 1025, 1067, 1068, 1073, 1076, 1096, 1096, 1103, 1115, 1202, 1210], "ζ = 1/2": [74, 74, 88, 88, 104, 104, 146, 146, 162, 162, 188, 188, 205, 205, 220, 220, 237, 237, 271, 271, 290, 290, 315, 315, 327, 327, 352, 352, 372, 372, 392, 392, 410, 410, 430, 430, 480, 480, 510, 510, 527, 527, 547, 547, 556, 556, 584, 584, 620, 620, 767, 767, 931, 931, 1023, 1023, 1068, 1068, 1076, 1076, 1096, 1096, 1109, 1109, 1208, 1208]}, "(0, 0, ζ)": {"ζ = 0": [0, 0, 0, 98, 110, 127, 156, 161, 169, 174, 189, 191, 195, 203, 214, 218, 234, 253, 257, 261, 287, 304, 314, 318, 322, 340, 344, 366, 368, 374, 381, 393, 401, 422, 422, 437, 459, 471, 505, 510, 527, 535, 542, 549, 549, 570, 572, 607, 625, 632, 752, 774, 934, 975, 1021, 1026, 1059, 1067, 1070, 1084, 1085, 1097, 1110, 1112, 1164, 1218], "ζ = 1/4*": [42, 53, 78, 103, 111, 127, 131, 160, 161, 177, 184, 192, 199, 207, 220, 223, 233, 244, 255, 264, 285, 300, 309, 318, 328, 334, 348, 364, 367, 373, 380, 389, 405, 418, 422, 441, 461, 474, 503, 507, 524, 535, 540, 552, 556, 571, 579, 604, 627, 629, 753, 768, 943, 973, 1023, 1028, 1059, 1064, 1073, 1082, 1085, 1096, 1103, 1118, 1168, 1214], "ζ = 1/2": [65, 86, 93, 113, 114, 122, 139, 142, 154, 165, 183, 194, 205, 207, 221, 231, 234, 241, 253, 263, 284, 294, 309, 314, 323, 337, 347, 360, 363, 376, 380, 387, 409, 414, 422, 444, 463, 476, 504, 507, 523, 530, 543, 550, 560, 570, 588, 606, 621, 633, 753, 763, 953, 970, 1025, 1029, 1060, 1062, 1076, 1080, 1083, 1097, 1098, 1121, 1172, 1210]}}, "density_of_states": {"bin_width_cm-1": 100, "percent_of_modes": [4, 15, 15, 15, 9, 14, 4, 3, 0, 3, 12, 4, 2]}, "mean_frequency_cm-1": 507, "mean_frequency_by_element_cm-1": {"Li": 366, "Fe": 252, "P": 643, "O": 524}, "debye_temperature_of_the_mean_frequency_K": 972, "widest_gap_cm-1": 151, "branch_groups": [{"branches": 38, "range_cm-1": [0, 483], "kinetic_energy_percent": {"O": 60, "Fe": 15, "Li": 14, "P": 11}}, {"branches": 2, "range_cm-1": [494, 515], "kinetic_energy_percent": {"O": 72, "P": 18}}, {"branches": 10, "range_cm-1": [523, 636], "kinetic_energy_percent": {"O": 68, "P": 24}}, {"branches": 2, "range_cm-1": [750, 774], "kinetic_energy_percent": {"O": 50, "P": 49}}, {"branches": 2, "range_cm-1": [925, 984], "kinetic_energy_percent": {"O": 78, "P": 22}}, {"branches": 2, "range_cm-1": [1019, 1029], "kinetic_energy_percent": {"O": 96}}, {"branches": 8, "range_cm-1": [1056, 1123], "kinetic_energy_percent": {"O": 64, "P": 35}}, {"branches": 2, "range_cm-1": [1163, 1251], "kinetic_energy_percent": {"O": 60, "P": 40}}], "zero_point_energy_meV_per_atom": 94.2, "vibrational_free_energy_meV_per_atom": {"50 K": 94, "100 K": 93, "200 K": 87, "298 K": 74, "600 K": 6, "1000 K": -136}, "vibrational_entropy_J_per_K_mol_atoms": {"50 K": 0.7, "100 K": 3.2, "200 K": 9.2, "298 K": 14.8, "600 K": 28.1, "1000 K": 39.6}, "isochoric_heat_capacity_J_per_K_mol_atoms": {"50 K": 1.8, "100 K": 5.7, "200 K": 12.1, "298 K": 16.0, "600 K": 21.4, "1000 K": 23.5}, "isochoric_specific_heat_at_298_K_J_per_g_K": 0.742, "mean_on_site_force_constant_N_per_m": {"Li": 60, "Fe": 264, "P": 1012, "O": 367}, "rms_displacement_along_one_axis_at_298_K_Å": {"Li": 0.121, "Fe": 0.072, "P": 0.07, "O": 0.094}, "rms_displacement_along_one_axis_at_0_K_Å": {"Li": 0.087, "Fe": 0.04, "P": 0.04, "O": 0.058}, "rms_displacement_by_axis_at_298_K_Å": {"Li": {"a": 0.123, "b": 0.11, "c": 0.122}, "Fe": {"a": 0.071, "b": 0.069, "c": 0.073}, "P": {"a": 0.068, "b": 0.071, "c": 0.069}, "O": {"a": 0.094, "b": 0.09, "c": 0.097}}}, "structure": {"cell": {"a": 4.838, "b": 8.106, "c": 6.977, "beta": 109.28}, "sites": [["Li", "2a", 0.1768, 0, 0.1671], ["Fe", "2a", 0.2186, 0.3613, 0.2342], ["P", "2a", 0.2075, 0.0768, 0.5824], ["P", "2a", 0.4019, 0.6809, 0.0235], ["O", "2a", 0.0619, 0.5375, 0.3628], ["O", "2a", 0.134, 0.1648, 0.3792], ["O", "2a", 0.1902, 0.8253, 0.9807], ["O", "2a", 0.2458, 0.516, 0.0115], ["O", "2a", 0.3923, 0.9244, 0.5853], ["O", "2a", 0.3996, 0.2088, 0.7438], ["O", "2a", 0.3962, 0.1801, 0.1029]], "relaxed_in": "r²SCAN+U (U = 2.5 eV on Fe)", "starting_structure": "a measured one from the Crystallography Open Database"}, "ground_state": {"method": "r²SCAN+U", "program": "dft", "energy_above_hull_meV_per_atom": 0, "magnetic_order": "antiferromagnetic"}, "notes_on_the_results": {"notes": ["For the interpolation, each force constant, apart from the dipoles' part, which is summed by Ewald's method, is shared among its pair's periodic images, with weights that fall as the seventh power of their distance, and the shares are then adjusted to meet Born and Huang's conditions of rotational invariance and zero stress. That leaves the modes at the superlattice's own wavevectors as they were calculated.", "The zone's boundary is listed only where a wave doubles the cell. The softest mode there has 52% of its kinetic energy on O, 26% on P and 19% on Fe, and moves the atoms mostly along a. O moves furthest.", "The forces are those of its calculated antiferromagnetic order at 0 K.", "The dispersion's lines are in the reciprocal axes of the conventional cell, and run from Γ up to the wave that doubles the primitive cell. A point with * is interpolated, which is least sure for the lowest branches, and can make a real mode imaginary, or an imaginary one real. At ζ = 0 the longitudinal modes have their shift for that direction. On a superlattice under 10 Å across, a low mode with * can be off by half or more, as one was in our test of HfVGe."]}, "run_times": {"this_property": ["r²SCAN+U single point, 303 runs (spin-polarised): from 17 s (22 atoms, 96 k-points) to 64 s (44 atoms, 48 k-points) on 16 vCPUs (AMD EPYC), summing to 3.7 h.", "PBEsol+U single point (22 atoms, 40 k-points, spin-polarised): 40 s on 4 vCPUs (AMD EPYC).", "PBEsol+U single point (22 atoms, 144 k-points, spin-polarised): 26 s on 16 vCPUs (AMD EPYC).", "PBEsol+U relaxation (22 atoms, 40 k-points, spin-polarised, 6 steps): 19 s on 16 vCPUs (AMD EPYC).", "PBEsol+U single point with band energies, 2 runs (22 atoms, 144 k-points, spin-polarised): 46 s (bands at 92 k-points) and 54 s (bands at 154 k-points) on 16 vCPUs (AMD EPYC).", "PBEsol+U DFPT permittivity and Born charges with their ground state (22 atoms, 60 k-points, further k-points of its own for the field's response, spin-polarised): 61 s on 16 vCPUs (AMD EPYC).", "phonopy, phonon spectrum and thermal properties from given force constants (22 atoms): 8 s on 4 vCPUs (AMD EPYC).", "phonopy, phonon spectrum and thermal properties from given force constants (22 atoms): 36 s on 1 vCPU (Intel Xeon).", "phonopy, phonon density of states from given force constants (22 atoms): 12 s on 1 vCPU (Intel Xeon).", "phonopy, phonon dispersion from given force constants (22 atoms): 1 s on 1 vCPU (Intel Xeon).", "Together these used 60 vCPU-hours."]}}